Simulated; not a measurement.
{"material": "amorphous SiO₂/largely crystalline HfO₂ with an oxide layer of 75% Ge and 25% Mg", "family": "dipole layers between amorphous silica and largely crystalline hafnia", "design": {"dopant": "Mg", "codopant": "Ge", "share": 75}, "added_cations_1e14_per_cm2": {"Ge": 5.44, "Mg": 1.81}, "method": "Learned potentials made this structure. NEP89 quenched the two films, and PET-MAD relaxed them, and then, with every mass set to 25 u, melted the middle of the stack at 5000 K, held it at 3200 K for 4.5 ps, cooled it to 1400 K in 9 ps and then to 100 K, and relaxed it. r²SCAN at 500 eV (PAW, Γ point, dipole correction) then relaxed it for up to 12 steps, towards 0.12 eV/Å. Atoms tagged 0 stayed where the potentials put them, and those tagged 2 moved as one body. The undoped stacks' and crystalline oxides' values were calculated beforehand in the DFT code, with the same PAW files. A threshold shift is the vacuum step of a blank, which is the same stack with a layer of HfO₂, less this stack's.", "check_against_measurements": "This method missed its check: for six elements, differences between mean shifts were 0.32 V off, where 0.25 was allowed and predicting no change gives 0.44. That supports a large change's direction, and not its size. The other quantities are unchecked. No measured shift was compared for Ge.", "limits": "There is no silicon channel, gate metal or fixed charge, and the layer was put at the interface by hand. The potentials have no explicit long-range electrostatics. PET-MAD's energies favour large dipoles more than r²SCAN's do, so it probably exaggerates differences between layers. The slab's free faces can set its gap. The melt's height is fixed by an assumed volume for each oxide, which the added thickness mostly repeats.", "note": "This is one small glass. Its step scatters from glass to glass by 0.6 to 1.2 V, depending on the layer, so only the mean of many is a prediction. A state's shares are as the DFT code divides it among the atoms, and another division would give other shares.", "zero_of_the_shifts": "The blank only adds HfO₂ to HfO₂, which should shift nothing, yet its vacuum step lies 0.26 ± 0.05 V from that of the stack with no layer, for an unknown cause. So the zero of these shifts is unsure by about that much, and those from the blank were mostly more negative than the measured ones. This layer's mean shift is negative from the blank and positive from the stack with no layer, so the calculation doesn't show which way it moves a threshold.", "threshold_shift_of_all_cells_V": {"mean": -0.193, "standard_error": 0.07, "cells": 127, "mean_from_the_stack_with_no_layer": 0.063}, "r2SCAN": {"vacuum_step_hafnia_less_silica_eV": -2.003, "slab_gap_eV": 3.156, "highest_filled_state_shares": {"O": 0.95, "Si": 0.04, "Hf": 0.0, "Mg": 0.01, "Ge": 0.0}, "lowest_empty_state_shares": {"O": 0.57, "Si": 0.01, "Hf": 0.18, "Mg": 0.02, "Ge": 0.22}, "threshold_shift_V": 0.713, "largest_force_left_eV_per_angstrom": 0.085, "dopants": {"Ge": {"effective_coordination_number": 3.93, "oxygen_bond_angstrom": 1.758, "share_of_its_oxygens_on_Si": 0.25, "share_of_its_oxygens_on_Hf": 0.65}, "Mg": {"effective_coordination_number": 4.14, "oxygen_bond_angstrom": 1.994, "share_of_its_oxygens_on_Si": 0.67, "share_of_its_oxygens_on_Hf": 0.67}}, "Si_O_Si_bridges": 42, "oxygens_on_one_Si": 12, "O_O_bonds": 0}, "structure_from_the_learned_potentials": {"cell_angstrom": [10.5, 10.5, 29.0], "elements": "O O O Si O Si Si Si Si O O O Si O O Si O O Si O Si O O Si O Si O Si O Si O O O O O Si O O Si O Si O O O O O O Si O O O O O O O Si O Si Si Si Si O Si O O O O O Si O O O O Hf O Hf Hf O O O O O O O O O Hf Hf O O O Hf O Hf O O O O Hf O Hf O O O Hf O Hf Hf O O O O Hf Hf Hf O Hf Hf O Hf O O O Hf Hf Hf O O O Hf O Hf O O O O O O O O Hf O O O O O Mg Ge O O O O O O Ge Ge O O O Mg O Ge O Ge Ge O", "tags": "1010011110010111110000110000100011111101010100100001000111101011010101002212212212222111212111222221221121112122122111121111221212211121211112221111111111111111111111", "positions_angstrom": [[9.422, 4.224, 12.466], [8.64, 5.703, 7.674], [2.328, 9.822, 9.268], [5.654, 4.928, 6.864], [6.681, 10.021, 8.973], [6.028, 1.033, 9.309], [9.512, 3.734, 10.939], [2.383, 3.62, 14.368], [1.52, 4.744, 9.372], [6.353, 4.644, 8.31], [8.553, 8.902, 7.555], [4.162, 4.857, 19.862], [1.719, 0.686, 8.655], [9.343, 2.106, 11.072], [8.212, 6.822, 15.188], [10.266, 0.792, 10.691], [4.737, 0.9, 10.37], [0.455, 0.404, 12.126], [2.967, 1.622, 6.086], [2.766, 3.223, 5.774], [8.082, 9.222, 9.053], [2.188, 3.916, 8.143], [7.919, 8.204, 10.323], [1.643, 0.845, 13.184], [8.873, 7.211, 5.526], [7.969, 4.474, 8.52], [9.904, 9.843, 5.514], [2.728, 4.519, 6.728], [7.166, 4.69, 13.662], [0.227, 0.651, 6.056], [0.451, 7.987, 6.896], [4.494, 1.259, 5.592], [8.754, 9.61, 14.893], [9.34, 10.227, 9.85], [8.374, 4.481, 10.069], [2.914, 8.353, 9.489], [1.04, 1.435, 9.89], [7.826, 10.197, 12.392], [8.563, 2.838, 6.133], [3.113, 0.866, 12.472], [8.208, 5.837, 6.103], [7.014, 2.0, 10.044], [2.876, 1.287, 7.68], [5.779, 1.301, 12.874], [8.455, 3.114, 7.746], [5.592, 3.574, 5.998], [5.676, 9.637, 14.806], [9.53, 8.482, 6.342], [0.432, 0.506, 7.671], [6.58, 5.996, 6.056], [1.726, 0.815, 5.393], [2.246, 7.642, 10.848], [4.114, 5.325, 6.99], [0.811, 6.047, 8.682], [7.326, 1.817, 5.717], [7.894, 8.628, 11.91], [3.89, 8.354, 12.886], [3.754, 7.456, 11.514], [3.448, 4.579, 11.785], [1.43, 6.865, 7.43], [4.491, 1.554, 11.884], [1.761, 5.754, 6.279], [8.56, 3.828, 13.786], [0.397, 4.002, 10.223], [8.563, 4.352, 5.447], [2.374, 4.528, 12.991], [5.712, 1.647, 7.831], [2.743, 4.926, 10.375], [5.797, 2.002, 6.26], [6.589, 7.931, 12.612], [2.737, 7.598, 8.06], [9.898, 2.016, 5.752], [8.133, 3.028, 21.793], [9.606, 10.027, 23.178], [1.661, 4.547, 15.544], [9.608, 3.027, 23.178], [1.769, 8.277, 22.075], [7.46, 1.006, 16.423], [0.402, 4.775, 23.545], [2.882, 6.527, 21.79], [8.186, 2.219, 13.747], [5.603, 6.529, 21.596], [8.461, 1.278, 23.606], [3.21, 4.777, 23.604], [8.131, 6.53, 21.794], [4.549, 1.163, 16.611], [5.348, 3.242, 19.542], [7.752, 4.96, 18.068], [0.402, 8.278, 23.548], [4.423, 8.157, 10.155], [5.602, 10.027, 21.597], [2.945, 1.589, 18.135], [4.124, 3.374, 17.82], [10.451, 6.437, 19.368], [0.356, 3.026, 21.59], [5.65, 1.277, 23.553], [2.884, 3.027, 21.79], [8.462, 8.279, 23.607], [4.356, 3.026, 23.18], [9.499, 8.249, 19.403], [7.019, 1.278, 22.082], [3.209, 1.278, 23.603], [3.96, 6.527, 17.898], [4.07, 8.18, 19.799], [7.021, 4.778, 22.08], [6.734, 4.842, 19.939], [2.769, 8.145, 18.229], [0.152, 9.788, 19.364], [0.353, 10.026, 21.591], [6.776, 6.573, 18.032], [0.354, 6.528, 21.591], [8.462, 4.78, 23.605], [5.198, 9.918, 19.539], [7.017, 8.279, 22.083], [1.771, 4.776, 22.075], [6.922, 0.757, 19.581], [0.079, 5.675, 15.884], [5.467, 6.697, 19.492], [9.465, 1.329, 18.715], [4.353, 10.027, 23.181], [6.57, 8.344, 20.059], [9.466, 5.936, 17.531], [0.913, 9.261, 17.438], [2.803, 4.904, 18.372], [1.77, 1.278, 22.074], [9.607, 6.528, 23.178], [1.392, 6.434, 17.852], [5.651, 4.776, 23.55], [1.769, 1.134, 16.6], [4.354, 6.526, 23.18], [5.605, 3.026, 21.596], [0.193, 2.971, 19.508], [1.437, 4.876, 19.965], [9.178, 7.923, 12.633], [3.209, 8.277, 23.602], [1.468, 8.271, 19.861], [0.401, 1.278, 23.546], [1.404, 1.22, 19.837], [9.388, 4.289, 15.091], [1.557, 3.219, 18.115], [7.408, 0.454, 14.418], [2.881, 10.028, 21.79], [8.13, 10.028, 21.794], [5.649, 8.277, 23.555], [1.465, 2.29, 13.922], [5.745, 9.318, 17.654], [5.164, 3.069, 16.12], [5.343, 8.154, 13.793], [9.394, 4.527, 19.474], [1.454, 10.117, 14.292], [5.376, 6.784, 14.867], [4.262, 3.183, 11.702], [6.614, 4.573, 16.274], [3.303, 10.111, 18.492], [4.8, 9.969, 16.388], [9.253, 8.028, 14.373], [4.405, 1.481, 19.681], [0.265, 7.417, 14.97], [4.306, 5.982, 11.937], [7.477, 1.583, 11.786], [3.248, 9.031, 16.154], [7.75, 1.346, 18.136], [3.865, 3.305, 14.802], [6.802, 5.768, 14.998], [1.7, 10.041, 16.003], [6.985, 2.969, 18.223]]}, "structure_after_r2SCAN": {"cell_angstrom": [10.5, 10.5, 29.0], "elements": "O O O Si O Si Si Si Si O O O Si O O Si O O Si O Si O O Si O Si O Si O Si O O O O O Si O O Si O Si O O O O O O Si O O O O O O O Si O Si Si Si Si O Si O O O O O Si O O O O Hf O Hf Hf O O O O O O O O O Hf Hf O O O Hf O Hf O O O O Hf O Hf O O O Hf O Hf Hf O O O O Hf Hf Hf O Hf Hf O Hf O O O Hf Hf Hf O O O Hf O Hf O O O O O O O O Hf O O O O O Mg Ge O O O O O O Ge Ge O O O Mg O Ge O Ge Ge O", "tags": "1010011110010111110000110000100011111101010100100001000111101011010101002212212212222111212111222221221121112122122111121111221212211121211112221111111111111111111111", "positions_angstrom": [[9.517, 4.015, 12.466], [8.64, 5.703, 7.674], [2.309, 9.817, 9.286], [5.654, 4.928, 6.864], [6.681, 10.021, 8.973], [5.987, 1.011, 9.294], [9.499, 3.666, 10.894], [2.291, 3.445, 14.263], [1.492, 4.728, 9.351], [6.353, 4.644, 8.31], [8.553, 8.902, 7.555], [3.89, 4.479, 19.535], [1.719, 0.686, 8.655], [9.269, 2.041, 10.934], [8.264, 6.414, 14.892], [10.232, 0.76, 10.612], [4.687, 0.801, 10.325], [0.362, 0.326, 12.037], [2.967, 1.622, 6.086], [2.766, 3.223, 5.774], [8.082, 9.222, 9.053], [2.188, 3.916, 8.143], [7.9, 8.079, 10.189], [1.576, 0.694, 13.075], [8.873, 7.211, 5.526], [7.969, 4.474, 8.52], [9.904, 9.843, 5.514], [2.728, 4.519, 6.728], [7.185, 4.313, 13.442], [0.227, 0.651, 6.056], [0.451, 7.987, 6.896], [4.494, 1.259, 5.592], [8.62, 9.298, 14.758], [9.312, 10.176, 9.813], [8.361, 4.468, 10.08], [2.891, 8.341, 9.482], [1.031, 1.431, 9.882], [7.704, 9.967, 12.256], [8.563, 2.838, 6.133], [3.051, 0.74, 12.389], [8.208, 5.837, 6.103], [6.894, 2.022, 10.075], [2.876, 1.287, 7.68], [5.722, 1.137, 12.839], [8.455, 3.114, 7.746], [5.592, 3.574, 5.998], [5.606, 9.319, 14.627], [9.53, 8.482, 6.342], [0.432, 0.506, 7.671], [6.58, 5.996, 6.056], [1.726, 0.815, 5.393], [2.193, 7.585, 10.803], [4.114, 5.325, 6.99], [0.811, 6.047, 8.682], [7.326, 1.817, 5.717], [7.862, 8.412, 11.778], [3.871, 8.196, 12.819], [3.689, 7.321, 11.446], [3.397, 4.457, 11.753], [1.43, 6.865, 7.43], [4.442, 1.434, 11.84], [1.761, 5.754, 6.279], [8.595, 3.499, 13.705], [0.368, 3.95, 10.161], [8.563, 4.352, 5.447], [2.269, 4.389, 12.913], [5.712, 1.647, 7.831], [2.71, 4.877, 10.361], [5.797, 2.002, 6.26], [6.621, 7.618, 12.488], [2.737, 7.598, 8.06], [9.898, 2.016, 5.752], [7.848, 2.633, 21.493], [9.322, 9.632, 22.877], [1.601, 4.349, 15.485], [9.324, 2.632, 22.878], [1.485, 7.882, 21.774], [7.212, 0.669, 16.23], [0.118, 4.38, 23.245], [2.598, 6.132, 21.49], [8.227, 1.9, 13.62], [5.319, 6.134, 21.296], [8.177, 0.883, 23.306], [2.926, 4.382, 23.304], [7.846, 6.135, 21.494], [4.265, 0.8, 16.296], [5.075, 2.873, 19.25], [7.532, 4.595, 17.806], [0.117, 7.882, 23.248], [4.393, 8.065, 10.135], [5.318, 9.632, 21.296], [2.702, 1.216, 17.822], [3.899, 2.996, 17.516], [10.207, 6.102, 19.114], [0.072, 2.631, 21.29], [5.366, 0.882, 23.253], [2.6, 2.632, 21.489], [8.178, 7.884, 23.306], [4.072, 2.631, 22.88], [9.241, 7.907, 19.164], [6.735, 0.883, 21.781], [2.925, 0.883, 23.303], [3.7, 6.158, 17.586], [3.8, 7.796, 19.507], [6.737, 4.383, 21.78], [6.47, 4.466, 19.649], [2.525, 7.77, 17.935], [-0.094, 9.424, 19.073], [0.069, 9.631, 21.291], [6.502, 6.173, 17.721], [0.07, 6.132, 21.291], [8.178, 4.385, 23.305], [4.907, 9.542, 19.267], [6.733, 7.883, 21.783], [1.487, 4.38, 21.774], [6.644, 0.429, 19.381], [-0.066, 5.46, 15.755], [5.199, 6.312, 19.182], [9.201, 0.944, 18.475], [4.069, 9.632, 22.881], [6.294, 7.954, 19.762], [9.198, 5.685, 17.322], [0.677, 8.828, 17.158], [2.547, 4.518, 18.009], [1.486, 0.882, 21.774], [9.322, 6.132, 22.877], [1.122, 6.071, 17.56], [5.367, 4.381, 23.25], [1.444, 0.704, 16.394], [4.07, 6.131, 22.88], [5.321, 2.631, 21.296], [-0.048, 2.593, 19.214], [1.187, 4.493, 19.652], [9.196, 7.756, 12.448], [2.924, 7.882, 23.302], [1.204, 7.866, 19.569], [0.117, 0.883, 23.245], [1.134, 0.827, 19.559], [9.324, 3.916, 15.076], [1.318, 2.82, 17.827], [7.298, 0.176, 14.249], [2.597, 9.632, 21.49], [7.846, 9.633, 21.493], [5.365, 7.882, 23.255], [1.37, 2.114, 13.852], [5.518, 8.995, 17.408], [5.068, 2.688, 15.892], [5.342, 7.831, 13.629], [9.151, 4.125, 19.175], [1.383, 9.863, 14.042], [5.386, 6.448, 14.676], [4.212, 3.065, 11.671], [6.538, 4.188, 15.986], [3.042, 9.733, 18.218], [4.593, 9.617, 16.11], [9.212, 7.774, 14.186], [4.134, 1.109, 19.382], [0.226, 7.206, 14.829], [4.258, 5.861, 11.918], [7.448, 1.426, 11.725], [3.056, 8.655, 15.891], [7.488, 0.984, 17.936], [3.783, 3.104, 14.618], [6.787, 5.406, 14.744], [1.478, 9.626, 15.747], [6.72, 2.598, 17.945]]}, "run_times": ["melt and quench of 2 cells with the learned potential PET-MAD, 64 runs (166 atoms): 1,960 to 6,501 s each on 4 vCPUs (AMD EPYC, Intel Xeon).", "r²SCAN relaxation, 128 runs (166 atoms): 92 to 930 s each on 16 vCPUs (AMD EPYC, Intel Xeon).", "HSE06 single point, 4 runs (166 atoms): 463 to 975 s each on 16 vCPUs (AMD EPYC, Intel Xeon)."]}